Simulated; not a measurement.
{"material": "amorphous B₀.₅Si₀.₅O₁.₅N₀.₁₇ on GaN", "family": "amorphous insulators on GaN and silicon carbide", "design": {"channel": "GaN", "host": "Si", "guest": "B", "share": 0.5, "nitrogen": 0.1}, "what": "one periodic stack of amorphous B₀.₅Si₀.₅O₁.₅N₀.₁₇ and GaN(0001), with two interfaces", "formula": "Ga120B25H18N129O83Si25", "method": "Quenched from the melt with the learned potential PET-MAD, and partly relaxed in r²SCAN with the channel's inner planes held. The barriers use this stack's line-up, HSE06 edges for the channel, and dielectric-dependent PBE0 edges for the vibrating glass. The channel is two mirrored halves, whose backs are capped with hydrogen and face each other across a gap.", "check_against_measurements": {"summary": "Barriers for holes were compared with 18 photoemission values from three groups, mostly of simple oxides on GaN. A change of insulator within one group's values was 0.63 eV off, against 1.03 eV for predicting no change, but among the metal oxides alone it was hardly better than predicting no change. Barriers for electrons failed the same check (1.6 eV off, no better than no change), and oxynitrides, the interface's own dipole and the other properties are unchecked.", "properties": {"barrier for holes": {"bar": "missed, with an error in a change of 0.63 eV, where 0.5 was allowed and predicting no change gives 1.03", "least_change_taken_as_resolved": "0.65 eV"}}, "failed": {"barrier for electrons": "an error in a change of 1.63 eV, against a bar of 0.50 and 1.60 for predicting no change"}}, "caveats": ["The hybrid's gaps of these glasses can miss those of real films by about 2 eV either way. Silica's is 9.9 eV against a measured 8.9 (Afanas'ev and Stesmans, 2000), and MgO's barriers on GaN are 2.3 eV for holes and 0.1 for electrons, against a measured 1.2 and 2.8 (Supardan and colleagues, 2019)."], "caution": "Some of these results are doubtful; see the notes after them.", "against_photoemission": "This very pair wasn't compared. In the check's SiO₂ on GaN, the barrier for holes is within 0.1 eV of the median of 2 series of measurements (whose values span 1.2 eV). Nitrogen moves the valence edge, and this design may miss by another amount.", "quench_ps": 13.8, "barriers_ev": {"electrons": null, "holes": null}, "r2scan_gap_at_one_k_point_ev": 0.065, "largest_force_left_ev_angstrom": 0.077, "structure_from_learned_potential": {"lattice_angstrom": [[9.567, 5.524, 0.0], [-9.567, 5.524, 0.0], [0.0, 0.0, 47.962]], "sites_fractional": [["Ga", 0.0035, 0.4969, 0.5845], ["Ga", 0.1709, 0.8332, 0.583], ["Ga", 0.9945, 0.9961, 0.5839], ["Ga", 0.1618, 0.3278, 0.5837], ["Ga", 0.3317, 0.6622, 0.5842], ["Ga", 0.3305, 0.1645, 0.5823], ["Ga", 0.4974, 0.5043, 0.586], ["Ga", 0.6702, 0.8331, 0.584], ["Ga", 0.5003, 0.9933, 0.5852], ["Ga", 0.6632, 0.3334, 0.5826], ["Ga", 0.83, 0.6625, 0.584], ["Ga", 0.8352, 0.1677, 0.5823], ["N", 0.1687, 0.6661, 0.5709], ["N", 0.3395, 0.0026, 0.5705], ["N", 0.163, 0.1622, 0.5713], ["N", 0.3314, 0.4971, 0.5712], ["N", 0.4984, 0.8261, 0.5718], ["N", 0.4978, 0.3359, 0.5721], ["N", 0.6651, 0.6646, 0.5707], ["N", 0.8314, 0.9999, 0.5697], ["N", 0.6643, 0.1669, 0.5724], ["N", 0.8347, 0.4952, 0.5718], ["N", 0.9998, 0.8296, 0.5721], ["N", 0.9998, 0.3322, 0.5696], ["Ga", 0.1673, 0.6663, 0.5304], ["Ga", 0.3347, 0.0003, 0.5302], ["Ga", 0.1656, 0.1663, 0.5304], ["Ga", 0.3336, 0.4999, 0.5307], ["Ga", 0.4998, 0.8319, 0.5308], ["Ga", 0.4997, 0.3346, 0.5306], ["Ga", 0.6661, 0.6664, 0.5306], ["Ga", 0.833, 0.9997, 0.5299], ["Ga", 0.6662, 0.1663, 0.5307], ["Ga", 0.8344, 0.4996, 0.5306], ["Ga", 0.9998, 0.8328, 0.5308], ["Ga", 0.0003, 0.3336, 0.5299], ["N", 0.0, 0.5, 0.5175], ["N", 0.1667, 0.8333, 0.5175], ["N", 0.0, 0.0, 0.5175], ["N", 0.1667, 0.3333, 0.5175], ["N", 0.3333, 0.6667, 0.5175], ["N", 0.3333, 0.1667, 0.5175], ["N", 0.5, 0.5, 0.5175], ["N", 0.6667, 0.8333, 0.5175], ["N", 0.5, 0.0, 0.5175], ["N", 0.6667, 0.3333, 0.5175], ["N", 0.8333, 0.6667, 0.5175], ["N", 0.8333, 0.1667, 0.5175], ["Ga", 0.0, 0.5, 0.4767], ["Ga", 0.1667, 0.8333, 0.4767], ["Ga", 0.0, 0.0, 0.4767], ["Ga", 0.1667, 0.3333, 0.4767], ["Ga", 0.3333, 0.6667, 0.4767], ["Ga", 0.3333, 0.1667, 0.4767], ["Ga", 0.5, 0.5, 0.4767], ["Ga", 0.6667, 0.8333, 0.4767], ["Ga", 0.5, 0.0, 0.4767], ["Ga", 0.6667, 0.3333, 0.4767], ["Ga", 0.8333, 0.6667, 0.4767], ["Ga", 0.8333, 0.1667, 0.4767], ["N", 0.1667, 0.6667, 0.4633], ["N", 0.3333, 1.0, 0.4633], ["N", 0.1667, 0.1667, 0.4633], ["N", 0.3333, 0.5, 0.4633], ["N", 0.5, 0.8333, 0.4633], ["N", 0.5, 0.3333, 0.4633], ["N", 0.6667, 0.6667, 0.4633], ["N", 0.8333, 1.0, 0.4633], ["N", 0.6667, 0.1667, 0.4633], ["N", 0.8333, 0.5, 0.4633], ["N", 0.0, 0.8333, 0.4633], ["N", 1.0, 0.3333, 0.4633], ["Ga", 0.1667, 0.6667, 0.4225], ["Ga", 0.3333, 1.0, 0.4225], ["Ga", 0.1667, 0.1667, 0.4225], ["Ga", 0.3333, 0.5, 0.4225], ["Ga", 0.5, 0.8333, 0.4225], ["Ga", 0.5, 0.3333, 0.4225], ["Ga", 0.6667, 0.6667, 0.4225], ["Ga", 0.8333, 1.0, 0.4225], ["Ga", 0.6667, 0.1667, 0.4225], ["Ga", 0.8333, 0.5, 0.4225], ["Ga", 0.0, 0.8333, 0.4225], ["Ga", 1.0, 0.3333, 0.4225], ["N", 0.0, 0.5, 0.4092], ["N", 0.1667, 0.8333, 0.4092], ["N", 0.0, 0.0, 0.4092], ["N", 0.1667, 0.3333, 0.4092], ["N", 0.3333, 0.6667, 0.4092], ["N", 0.3333, 0.1667, 0.4092], ["N", 0.5, 0.5, 0.4092], ["N", 0.6667, 0.8333, 0.4092], ["N", 0.5, 0.0, 0.4092], ["N", 0.6667, 0.3333, 0.4092], ["N", 0.8333, 0.6667, 0.4092], ["N", 0.8333, 0.1667, 0.4092], ["Ga", 0.0, 0.5, 0.3684], ["Ga", 0.1667, 0.8333, 0.3684], ["Ga", 0.0, 0.0, 0.3684], ["Ga", 0.1667, 0.3333, 0.3684], ["Ga", 0.3333, 0.6667, 0.3684], ["Ga", 0.3333, 0.1667, 0.3684], ["Ga", 0.5, 0.5, 0.3684], ["Ga", 0.6667, 0.8333, 0.3684], ["Ga", 0.5, 0.0, 0.3684], ["Ga", 0.6667, 0.3333, 0.3684], ["Ga", 0.8333, 0.6667, 0.3684], ["Ga", 0.8333, 0.1667, 0.3684], ["N", 0.1667, 0.6667, 0.355], ["N", 0.3333, 1.0, 0.355], ["N", 0.1667, 0.1667, 0.355], ["N", 0.3333, 0.5, 0.355], ["N", 0.5, 0.8333, 0.355], ["N", 0.5, 0.3333, 0.355], ["N", 0.6667, 0.6667, 0.355], ["N", 0.8333, 1.0, 0.355], ["N", 0.6667, 0.1667, 0.355], ["N", 0.8333, 0.5, 0.355], ["N", 0.0, 0.8333, 0.355], ["N", 1.0, 0.3333, 0.355], ["H", 0.3333, 1.0, 0.3338], ["H", 0.1667, 0.1667, 0.3338], ["H", 0.3333, 0.5, 0.3338], ["H", 0.5, 0.8333, 0.3338], ["H", 0.6667, 0.6667, 0.3338], ["H", 0.6667, 0.1667, 0.3338], ["H", 0.8333, 0.5, 0.3338], ["H", 0.0, 0.8333, 0.3338], ["H", 1.0, 0.3333, 0.3338], ["Ga", 0.0019, 0.5015, 0.0017], ["Ga", 0.1764, 0.8385, 0.0016], ["Ga", 0.9952, 0.9995, 0.005], ["Ga", 0.1609, 0.3432, 0.0008], ["Ga", 0.3441, 0.6612, 0.0003], ["Ga", 0.3307, 0.1724, 0.9985], ["Ga", 0.4984, 0.5174, 0.0004], ["Ga", 0.6437, 0.8127, 0.9991], ["Ga", 0.4995, 0.0028, 0.9977], ["Ga", 0.6638, 0.3369, 0.9961], ["Ga", 0.842, 0.6663, 0.9979], ["Ga", 0.8289, 0.1674, 0.9989], ["N", 0.1732, 0.6669, 0.013], ["N", 0.3385, 0.0109, 0.0132], ["N", 0.1603, 0.171, 0.0123], ["N", 0.3272, 0.492, 0.0165], ["N", 0.4972, 0.8411, 0.0145], ["N", 0.4987, 0.3423, 0.0107], ["N", 0.6793, 0.6682, 0.0133], ["N", 0.8218, 0.9917, 0.0107], ["N", 0.6646, 0.1713, 0.0115], ["N", 0.833, 0.498, 0.0127], ["N", 0.0046, 0.8361, 0.0129], ["N", 0.9921, 0.3312, 0.0144], ["Ga", 0.1684, 0.6662, 0.054], ["Ga", 0.3357, 0.0023, 0.0538], ["Ga", 0.1679, 0.169, 0.0542], ["Ga", 0.333, 0.4993, 0.0556], ["Ga", 0.4995, 0.8349, 0.0543], ["Ga", 0.5006, 0.3351, 0.0526], ["Ga", 0.6687, 0.6669, 0.0539], ["Ga", 0.8298, 0.9988, 0.0537], ["Ga", 0.6658, 0.1676, 0.0528], ["Ga", 0.8322, 0.4988, 0.0535], ["Ga", 0.0, 0.8319, 0.0545], ["Ga", 0.9991, 0.333, 0.0546], ["N", 0.0, 0.5, 0.0675], ["N", 0.1667, 0.8333, 0.0675], ["N", 0.0, 0.0, 0.0675], ["N", 0.1667, 0.3333, 0.0675], ["N", 0.3333, 0.6667, 0.0675], ["N", 0.3333, 0.1667, 0.0675], ["N", 0.5, 0.5, 0.0675], ["N", 0.6667, 0.8333, 0.0675], ["N", 0.5, 0.0, 0.0675], ["N", 0.6667, 0.3333, 0.0675], ["N", 0.8333, 0.6667, 0.0675], ["N", 0.8333, 0.1667, 0.0675], ["Ga", 0.0, 0.5, 0.1083], ["Ga", 0.1667, 0.8333, 0.1083], ["Ga", 0.0, 0.0, 0.1083], ["Ga", 0.1667, 0.3333, 0.1083], ["Ga", 0.3333, 0.6667, 0.1083], ["Ga", 0.3333, 0.1667, 0.1083], ["Ga", 0.5, 0.5, 0.1083], ["Ga", 0.6667, 0.8333, 0.1083], ["Ga", 0.5, 0.0, 0.1083], ["Ga", 0.6667, 0.3333, 0.1083], ["Ga", 0.8333, 0.6667, 0.1083], ["Ga", 0.8333, 0.1667, 0.1083], ["N", 0.1667, 0.6667, 0.1216], ["N", 0.3333, 1.0, 0.1216], ["N", 0.1667, 0.1667, 0.1216], ["N", 0.3333, 0.5, 0.1216], ["N", 0.5, 0.8333, 0.1216], ["N", 0.5, 0.3333, 0.1216], ["N", 0.6667, 0.6667, 0.1216], ["N", 0.8333, 1.0, 0.1216], ["N", 0.6667, 0.1667, 0.1216], ["N", 0.8333, 0.5, 0.1216], ["N", 0.0, 0.8333, 0.1216], ["N", 1.0, 0.3333, 0.1216], ["Ga", 0.1667, 0.6667, 0.1625], ["Ga", 0.3333, 1.0, 0.1625], ["Ga", 0.1667, 0.1667, 0.1625], ["Ga", 0.3333, 0.5, 0.1625], ["Ga", 0.5, 0.8333, 0.1625], ["Ga", 0.5, 0.3333, 0.1625], ["Ga", 0.6667, 0.6667, 0.1625], ["Ga", 0.8333, 1.0, 0.1625], ["Ga", 0.6667, 0.1667, 0.1625], ["Ga", 0.8333, 0.5, 0.1625], ["Ga", 0.0, 0.8333, 0.1625], ["Ga", 1.0, 0.3333, 0.1625], ["N", 0.0, 0.5, 0.1758], ["N", 0.1667, 0.8333, 0.1758], ["N", 0.0, 0.0, 0.1758], ["N", 0.1667, 0.3333, 0.1758], ["N", 0.3333, 0.6667, 0.1758], ["N", 0.3333, 0.1667, 0.1758], ["N", 0.5, 0.5, 0.1758], ["N", 0.6667, 0.8333, 0.1758], ["N", 0.5, 0.0, 0.1758], ["N", 0.6667, 0.3333, 0.1758], ["N", 0.8333, 0.6667, 0.1758], ["N", 0.8333, 0.1667, 0.1758], ["Ga", 0.0, 0.5, 0.2166], ["Ga", 0.1667, 0.8333, 0.2166], ["Ga", 0.0, 0.0, 0.2166], ["Ga", 0.1667, 0.3333, 0.2166], ["Ga", 0.3333, 0.6667, 0.2166], ["Ga", 0.3333, 0.1667, 0.2166], ["Ga", 0.5, 0.5, 0.2166], ["Ga", 0.6667, 0.8333, 0.2166], ["Ga", 0.5, 0.0, 0.2166], ["Ga", 0.6667, 0.3333, 0.2166], ["Ga", 0.8333, 0.6667, 0.2166], ["Ga", 0.8333, 0.1667, 0.2166], ["N", 0.1667, 0.6667, 0.2299], ["N", 0.3333, 1.0, 0.2299], ["N", 0.1667, 0.1667, 0.2299], ["N", 0.3333, 0.5, 0.2299], ["N", 0.5, 0.8333, 0.2299], ["N", 0.5, 0.3333, 0.2299], ["N", 0.6667, 0.6667, 0.2299], ["N", 0.8333, 1.0, 0.2299], ["N", 0.6667, 0.1667, 0.2299], ["N", 0.8333, 0.5, 0.2299], ["N", 0.0, 0.8333, 0.2299], ["N", 1.0, 0.3333, 0.2299], ["H", 0.3333, 1.0, 0.2512], ["H", 0.1667, 0.1667, 0.2512], ["H", 0.3333, 0.5, 0.2512], ["H", 0.5, 0.8333, 0.2512], ["H", 0.6667, 0.6667, 0.2512], ["H", 0.6667, 0.1667, 0.2512], ["H", 0.8333, 0.5, 0.2512], ["H", 0.0, 0.8333, 0.2512], ["H", 1.0, 0.3333, 0.2512], ["Si", 0.719, 0.842, 0.7425], ["B", 0.8119, 0.3722, 0.8774], ["O", 0.1204, 0.4735, 0.9223], ["O", 0.059, 0.6973, 0.9245], ["B", 0.9823, 0.6278, 0.9477], ["O", 0.2086, 0.8418, 0.965], ["B", 0.2473, 0.665, 0.8575], ["N", 0.1369, 0.9492, 0.6609], ["N", 0.7693, 0.3364, 0.9075], ["Si", 0.3718, 0.3795, 0.6933], ["O", 0.8727, 0.1978, 0.962], ["Si", 0.2809, 0.1849, 0.844], ["O", 0.537, 0.933, 0.6771], ["O", 0.0427, 0.8757, 0.7737], ["O", 0.9689, 0.9898, 0.6218], ["O", 0.7933, 0.6078, 0.6202], ["B", 0.8597, 0.4974, 0.7156], ["O", 0.0479, 0.3194, 0.7419], ["O", 0.7184, 0.5375, 0.9194], ["B", 0.3877, 0.271, 0.8969], ["O", 0.5045, 0.2944, 0.9103], ["B", 0.0143, 0.1729, 0.8393], ["O", 0.1784, 0.4497, 0.9684], ["O", 0.5239, 0.7049, 0.6649], ["O", 0.7857, 0.2403, 0.8663], ["B", 0.1658, 0.4806, 0.6249], ["B", 0.1522, 0.5036, 0.8952], ["B", 0.8081, 0.1369, 0.6436], ["O", 0.2796, 0.0684, 0.7183], ["Si", 0.1959, 0.1251, 0.9359], ["N", 0.2594, 0.2818, 0.7193], ["O", 0.5208, 0.7994, 0.9261], ["Si", 0.7246, 0.9894, 0.8241], ["Si", 0.3849, 0.4026, 0.7955], ["O", 0.8664, 0.7421, 0.8709], ["B", 0.4737, 0.845, 0.8464], ["O", 0.5888, 0.9739, 0.8406], ["Si", 0.6541, 0.5176, 0.6374], ["O", 0.2326, 0.6367, 0.8854], ["O", 0.8845, 0.9224, 0.7489], ["O", 0.5026, 0.4233, 0.7712], ["B", 0.173, 0.8879, 0.7791], ["O", 0.6818, 0.8305, 0.815], ["O", 0.7141, 0.166, 0.6551], ["O", 0.6383, 0.6246, 0.8546], ["O", 0.3179, 0.4598, 0.672], ["O", 0.1893, 0.8304, 0.7111], ["Si", 0.4157, 0.5695, 0.6473], ["O", 0.7272, 0.4792, 0.7155], ["O", 0.2876, 0.0424, 0.8425], ["Si", 0.5411, 0.8041, 0.6911], ["Si", 0.6582, 0.3703, 0.9254], ["B", 0.7618, 0.6286, 0.9413], ["O", 0.6839, 0.6912, 0.9463], ["O", 0.1202, 0.0882, 0.7487], ["O", 0.7175, 0.8487, 0.6212], ["O", 0.3138, 0.1485, 0.622], ["O", 0.309, 0.6036, 0.6273], ["Si", 0.495, 0.9327, 0.9292], ["B", 0.245, 0.9389, 0.7293], ["O", 0.7998, 0.5641, 0.7724], ["B", 0.0589, 0.9635, 0.6781], ["O", 0.4129, 0.7416, 0.7125], ["Si", 0.841, 0.0069, 0.6921], ["O", 0.0925, 0.776, 0.8543], ["O", 0.7833, 0.944, 0.9414], ["O", 0.6895, 0.6241, 0.8029], ["O", 0.4441, 0.5502, 0.8115], ["B", 0.1089, 0.4817, 0.9498], ["O", 0.2085, 0.8605, 0.8036], ["O", 0.3475, 0.2708, 0.8149], ["O", 0.4843, 0.7275, 0.8491], ["O", 0.9725, 0.9784, 0.6939], ["O", 0.1172, 0.1421, 0.8453], ["O", 0.6041, 0.0461, 0.9066], ["Si", 0.9287, 0.6571, 0.8539], ["O", 0.2636, 0.2328, 0.91], ["O", 0.6478, 0.3365, 0.9582], ["O", 0.6528, 0.9229, 0.7585], ["O", 0.7, 0.7783, 0.8945], ["O", 0.2474, 0.3588, 0.7763], ["N", 0.8752, 0.6508, 0.9591], ["O", 0.052, 0.3076, 0.8311], ["B", 0.1088, 0.4202, 0.8487], ["O", 0.7708, 0.1672, 0.7504], ["B", 0.8404, 0.9433, 0.6311], ["O", 0.6939, 0.5379, 0.6699], ["O", 0.4056, 0.2888, 0.6709], ["Si", 0.6674, 0.8008, 0.9263], ["O", 0.0625, 0.5085, 0.6207], ["O", 0.8702, 0.1792, 0.6195], ["O", 0.4888, 0.6612, 0.9776], ["N", 0.3324, 0.8123, 0.8476], ["N", 0.7024, 0.8656, 0.7065], ["O", 0.8761, 0.384, 0.7166], ["O", 0.1025, 0.3946, 0.8767], ["B", 0.298, 0.628, 0.7227], ["Si", 0.2318, 0.8791, 0.8376], ["Si", 0.5548, 0.0309, 0.6514], ["O", 0.0168, 0.5299, 0.9604], ["O", 0.2342, 0.861, 0.6189], ["Si", 0.1932, 0.853, 0.9323], ["O", 0.8808, 0.154, 0.9082], ["O", 0.5472, 0.97, 0.6206], ["O", 0.5254, 0.4894, 0.7053], ["O", 0.9083, 0.6484, 0.819], ["Si", 0.4486, 0.23, 0.645], ["N", 0.4312, 0.0749, 0.6536], ["O", 0.1545, 0.9713, 0.9237], ["B", 0.6502, 0.5043, 0.6971], ["O", 0.1659, 0.3595, 0.6212], ["O", 0.3132, 0.5255, 0.7339], ["O", 0.3028, 0.1711, 0.9613], ["O", 0.8789, 0.0651, 0.8378], ["Si", 0.6504, 0.5655, 0.7705], ["O", 0.1656, 0.6068, 0.7197], ["O", 0.8281, 0.0242, 0.6569], ["B", 0.8114, 0.6147, 0.8002], ["B", 0.0158, 0.9603, 0.7578], ["B", 0.7216, 0.0578, 0.7691], ["Si", 0.8947, 0.2595, 0.7293], ["Si", 0.7534, 0.1796, 0.8987], ["O", 0.9683, 0.6309, 0.7116], ["O", 0.1788, 0.5556, 0.8386], ["O", 0.2632, 0.9212, 0.7567], ["Si", 0.2648, 0.9823, 0.6401], ["O", 0.7423, 0.0836, 0.7963], ["O", 0.5965, 0.3429, 0.6293], ["O", 0.6481, 0.6778, 0.7491], ["O", 0.3859, 0.2811, 0.8682], ["N", 0.51, 0.524, 0.626], ["Si", 0.2105, 0.366, 0.7444], ["N", 0.8741, 0.4973, 0.8637], ["O", 0.3391, 0.8874, 0.9177], ["O", 0.5241, 0.9934, 0.9603], ["B", 0.7327, 0.711, 0.8745], ["Si", 0.5742, 0.6764, 0.83], ["B", 0.2238, 0.1445, 0.729], ["O", 0.0516, 0.1222, 0.9448], ["Si", 0.8995, 0.108, 0.9393], ["B", 0.1092, 0.689, 0.715], ["O", 0.8837, 0.1593, 0.7028]]}, "structure_after_r2scan": {"lattice_angstrom": [[9.567, 5.524, 0.0], [-9.567, 5.524, 0.0], [0.0, 0.0, 47.962]], "sites_fractional": [["Ga", 0.0043, 0.4974, 0.5852], ["Ga", 0.1717, 0.8329, 0.5839], ["Ga", 0.9959, 0.9974, 0.5849], ["Ga", 0.1629, 0.3287, 0.5846], ["Ga", 0.3332, 0.6641, 0.5847], ["Ga", 0.3306, 0.1635, 0.5835], ["Ga", 0.4975, 0.5045, 0.587], ["Ga", 0.6721, 0.8341, 0.5847], ["Ga", 0.5012, 0.9948, 0.5857], ["Ga", 0.6649, 0.3329, 0.5822], ["Ga", 0.8293, 0.6607, 0.5852], ["Ga", 0.8359, 0.1686, 0.583], ["N", 0.1696, 0.6665, 0.5713], ["N", 0.3393, 0.0026, 0.5709], ["N", 0.1643, 0.1632, 0.572], ["N", 0.3322, 0.4982, 0.5717], ["N", 0.5005, 0.8279, 0.5724], ["N", 0.498, 0.3354, 0.5728], ["N", 0.6658, 0.6649, 0.5714], ["N", 0.8334, 0.0012, 0.5702], ["N", 0.6651, 0.1662, 0.5721], ["N", 0.8363, 0.4961, 0.572], ["N", 0.9995, 0.8297, 0.5732], ["N", 0.001, 0.3328, 0.5701], ["Ga", 0.1673, 0.6665, 0.5306], ["Ga", 0.3347, 0.0005, 0.5305], ["Ga", 0.1657, 0.1664, 0.5308], ["Ga", 0.3336, 0.5, 0.531], ["Ga", 0.5, 0.8322, 0.531], ["Ga", 0.4992, 0.3344, 0.5308], ["Ga", 0.6662, 0.6664, 0.531], ["Ga", 0.8332, 1.0, 0.5302], ["Ga", 0.6663, 0.166, 0.5306], ["Ga", 0.8349, 0.5001, 0.5307], ["Ga", 0.9997, 0.8328, 0.5313], ["Ga", 0.0005, 0.3337, 0.5302], ["N", 0.0, 0.5, 0.5175], ["N", 0.1667, 0.8333, 0.5175], ["N", 0.0, 0.0, 0.5175], ["N", 0.1667, 0.3333, 0.5175], ["N", 0.3333, 0.6667, 0.5175], ["N", 0.3333, 0.1667, 0.5175], ["N", 0.5, 0.5, 0.5175], ["N", 0.6667, 0.8333, 0.5175], ["N", 0.5, 0.0, 0.5175], ["N", 0.6667, 0.3333, 0.5175], ["N", 0.8333, 0.6667, 0.5175], ["N", 0.8333, 0.1667, 0.5175], ["Ga", 0.0, 0.5, 0.4767], ["Ga", 0.1667, 0.8333, 0.4767], ["Ga", 0.0, 0.0, 0.4767], ["Ga", 0.1667, 0.3333, 0.4767], ["Ga", 0.3333, 0.6667, 0.4767], ["Ga", 0.3333, 0.1667, 0.4767], ["Ga", 0.5, 0.5, 0.4767], ["Ga", 0.6667, 0.8333, 0.4767], ["Ga", 0.5, 0.0, 0.4767], ["Ga", 0.6667, 0.3333, 0.4767], ["Ga", 0.8333, 0.6667, 0.4767], ["Ga", 0.8333, 0.1667, 0.4767], ["N", 0.1667, 0.6667, 0.4633], ["N", 0.3333, 1.0, 0.4633], ["N", 0.1667, 0.1667, 0.4633], ["N", 0.3333, 0.5, 0.4633], ["N", 0.5, 0.8333, 0.4633], ["N", 0.5, 0.3333, 0.4633], ["N", 0.6667, 0.6667, 0.4633], ["N", 0.8333, 1.0, 0.4633], ["N", 0.6667, 0.1667, 0.4633], ["N", 0.8333, 0.5, 0.4633], ["N", 0.0, 0.8333, 0.4633], ["N", 1.0, 0.3333, 0.4633], ["Ga", 0.1667, 0.6667, 0.4225], ["Ga", 0.3333, 1.0, 0.4225], ["Ga", 0.1667, 0.1667, 0.4225], ["Ga", 0.3333, 0.5, 0.4225], ["Ga", 0.5, 0.8333, 0.4225], ["Ga", 0.5, 0.3333, 0.4225], ["Ga", 0.6667, 0.6667, 0.4225], ["Ga", 0.8333, 1.0, 0.4225], ["Ga", 0.6667, 0.1667, 0.4225], ["Ga", 0.8333, 0.5, 0.4225], ["Ga", 0.0, 0.8333, 0.4225], ["Ga", 1.0, 0.3333, 0.4225], ["N", 0.0, 0.5, 0.4092], ["N", 0.1667, 0.8333, 0.4092], ["N", 0.0, 0.0, 0.4092], ["N", 0.1667, 0.3333, 0.4092], ["N", 0.3333, 0.6667, 0.4092], ["N", 0.3333, 0.1667, 0.4092], ["N", 0.5, 0.5, 0.4092], ["N", 0.6667, 0.8333, 0.4092], ["N", 0.5, 0.0, 0.4092], ["N", 0.6667, 0.3333, 0.4092], ["N", 0.8333, 0.6667, 0.4092], ["N", 0.8333, 0.1667, 0.4092], ["Ga", 0.0, 0.5, 0.3684], ["Ga", 0.1667, 0.8333, 0.3684], ["Ga", 0.0, 0.0, 0.3684], ["Ga", 0.1667, 0.3333, 0.3684], ["Ga", 0.3333, 0.6667, 0.3684], ["Ga", 0.3333, 0.1667, 0.3684], ["Ga", 0.5, 0.5, 0.3684], ["Ga", 0.6667, 0.8333, 0.3684], ["Ga", 0.5, 0.0, 0.3684], ["Ga", 0.6667, 0.3333, 0.3684], ["Ga", 0.8333, 0.6667, 0.3684], ["Ga", 0.8333, 0.1667, 0.3684], ["N", 0.1667, 0.6667, 0.355], ["N", 0.3333, 1.0, 0.355], ["N", 0.1667, 0.1667, 0.355], ["N", 0.3333, 0.5, 0.355], ["N", 0.5, 0.8333, 0.355], ["N", 0.5, 0.3333, 0.355], ["N", 0.6667, 0.6667, 0.355], ["N", 0.8333, 1.0, 0.355], ["N", 0.6667, 0.1667, 0.355], ["N", 0.8333, 0.5, 0.355], ["N", 0.0, 0.8333, 0.355], ["N", 1.0, 0.3333, 0.355], ["H", 0.3333, 1.0, 0.3338], ["H", 0.1667, 0.1667, 0.3338], ["H", 0.3333, 0.5, 0.3338], ["H", 0.5, 0.8333, 0.3338], ["H", 0.6667, 0.6667, 0.3338], ["H", 0.6667, 0.1667, 0.3338], ["H", 0.8333, 0.5, 0.3338], ["H", 0.0, 0.8333, 0.3338], ["H", 1.0, 0.3333, 0.3338], ["Ga", 0.0019, 0.4992, 0.0017], ["Ga", 0.1764, 0.8369, 0.0015], ["Ga", 0.9972, 0.0005, 0.0036], ["Ga", 0.1618, 0.342, 0.0013], ["Ga", 0.3443, 0.6614, 0.0007], ["Ga", 0.331, 0.1704, 0.9994], ["Ga", 0.4989, 0.5173, 0.0004], ["Ga", 0.6452, 0.8137, 0.9991], ["Ga", 0.4998, 0.0004, 0.9978], ["Ga", 0.6637, 0.3352, 0.9969], ["Ga", 0.8417, 0.6641, 0.9977], ["Ga", 0.8294, 0.1657, 0.9998], ["N", 0.1724, 0.6649, 0.0133], ["N", 0.3388, 0.0084, 0.0134], ["N", 0.1613, 0.1707, 0.0128], ["N", 0.3279, 0.4921, 0.0168], ["N", 0.4983, 0.8406, 0.0149], ["N", 0.4986, 0.3415, 0.0111], ["N", 0.6802, 0.6679, 0.0134], ["N", 0.8236, 0.9911, 0.0114], ["N", 0.6644, 0.1694, 0.0118], ["N", 0.8335, 0.4966, 0.013], ["N", 0.005, 0.8359, 0.0124], ["N", 0.9927, 0.3303, 0.0148], ["Ga", 0.1683, 0.6659, 0.0539], ["Ga", 0.3357, 0.0017, 0.0537], ["Ga", 0.1673, 0.1687, 0.0541], ["Ga", 0.3331, 0.4994, 0.0556], ["Ga", 0.4997, 0.8349, 0.0544], ["Ga", 0.5004, 0.3353, 0.0527], ["Ga", 0.669, 0.667, 0.0537], ["Ga", 0.8303, 0.9984, 0.0535], ["Ga", 0.6655, 0.1671, 0.0528], ["Ga", 0.8323, 0.4988, 0.0535], ["Ga", 1.0, 0.8323, 0.054], ["Ga", 0.9991, 0.3331, 0.0547], ["N", 0.0, 0.5, 0.0675], ["N", 0.1667, 0.8333, 0.0675], ["N", 0.0, 0.0, 0.0675], ["N", 0.1667, 0.3333, 0.0675], ["N", 0.3333, 0.6667, 0.0675], ["N", 0.3333, 0.1667, 0.0675], ["N", 0.5, 0.5, 0.0675], ["N", 0.6667, 0.8333, 0.0675], ["N", 0.5, 0.0, 0.0675], ["N", 0.6667, 0.3333, 0.0675], ["N", 0.8333, 0.6667, 0.0675], ["N", 0.8333, 0.1667, 0.0675], ["Ga", 0.0, 0.5, 0.1083], ["Ga", 0.1667, 0.8333, 0.1083], ["Ga", 0.0, 0.0, 0.1083], ["Ga", 0.1667, 0.3333, 0.1083], ["Ga", 0.3333, 0.6667, 0.1083], ["Ga", 0.3333, 0.1667, 0.1083], ["Ga", 0.5, 0.5, 0.1083], ["Ga", 0.6667, 0.8333, 0.1083], ["Ga", 0.5, 0.0, 0.1083], ["Ga", 0.6667, 0.3333, 0.1083], ["Ga", 0.8333, 0.6667, 0.1083], ["Ga", 0.8333, 0.1667, 0.1083], ["N", 0.1667, 0.6667, 0.1216], ["N", 0.3333, 1.0, 0.1216], ["N", 0.1667, 0.1667, 0.1216], ["N", 0.3333, 0.5, 0.1216], ["N", 0.5, 0.8333, 0.1216], ["N", 0.5, 0.3333, 0.1216], ["N", 0.6667, 0.6667, 0.1216], ["N", 0.8333, 1.0, 0.1216], ["N", 0.6667, 0.1667, 0.1216], ["N", 0.8333, 0.5, 0.1216], ["N", 0.0, 0.8333, 0.1216], ["N", 1.0, 0.3333, 0.1216], ["Ga", 0.1667, 0.6667, 0.1625], ["Ga", 0.3333, 1.0, 0.1625], ["Ga", 0.1667, 0.1667, 0.1625], ["Ga", 0.3333, 0.5, 0.1625], ["Ga", 0.5, 0.8333, 0.1625], ["Ga", 0.5, 0.3333, 0.1625], ["Ga", 0.6667, 0.6667, 0.1625], ["Ga", 0.8333, 1.0, 0.1625], ["Ga", 0.6667, 0.1667, 0.1625], ["Ga", 0.8333, 0.5, 0.1625], ["Ga", 0.0, 0.8333, 0.1625], ["Ga", 1.0, 0.3333, 0.1625], ["N", 0.0, 0.5, 0.1758], ["N", 0.1667, 0.8333, 0.1758], ["N", 0.0, 0.0, 0.1758], ["N", 0.1667, 0.3333, 0.1758], ["N", 0.3333, 0.6667, 0.1758], ["N", 0.3333, 0.1667, 0.1758], ["N", 0.5, 0.5, 0.1758], ["N", 0.6667, 0.8333, 0.1758], ["N", 0.5, 0.0, 0.1758], ["N", 0.6667, 0.3333, 0.1758], ["N", 0.8333, 0.6667, 0.1758], ["N", 0.8333, 0.1667, 0.1758], ["Ga", 0.0, 0.5, 0.2166], ["Ga", 0.1667, 0.8333, 0.2166], ["Ga", 0.0, 0.0, 0.2166], ["Ga", 0.1667, 0.3333, 0.2166], ["Ga", 0.3333, 0.6667, 0.2166], ["Ga", 0.3333, 0.1667, 0.2166], ["Ga", 0.5, 0.5, 0.2166], ["Ga", 0.6667, 0.8333, 0.2166], ["Ga", 0.5, 0.0, 0.2166], ["Ga", 0.6667, 0.3333, 0.2166], ["Ga", 0.8333, 0.6667, 0.2166], ["Ga", 0.8333, 0.1667, 0.2166], ["N", 0.1667, 0.6667, 0.2299], ["N", 0.3333, 1.0, 0.2299], ["N", 0.1667, 0.1667, 0.2299], ["N", 0.3333, 0.5, 0.2299], ["N", 0.5, 0.8333, 0.2299], ["N", 0.5, 0.3333, 0.2299], ["N", 0.6667, 0.6667, 0.2299], ["N", 0.8333, 1.0, 0.2299], ["N", 0.6667, 0.1667, 0.2299], ["N", 0.8333, 0.5, 0.2299], ["N", 0.0, 0.8333, 0.2299], ["N", 1.0, 0.3333, 0.2299], ["H", 0.3333, 1.0, 0.2512], ["H", 0.1667, 0.1667, 0.2512], ["H", 0.3333, 0.5, 0.2512], ["H", 0.5, 0.8333, 0.2512], ["H", 0.6667, 0.6667, 0.2512], ["H", 0.6667, 0.1667, 0.2512], ["H", 0.8333, 0.5, 0.2512], ["H", 0.0, 0.8333, 0.2512], ["H", 1.0, 0.3333, 0.2512], ["Si", 0.7238, 0.8461, 0.7428], ["B", 0.8235, 0.3651, 0.8807], ["O", 0.1254, 0.4718, 0.9224], ["O", 0.0578, 0.6855, 0.9248], ["B", 0.9787, 0.6159, 0.9474], ["O", 0.2074, 0.8275, 0.9653], ["B", 0.2515, 0.6636, 0.8575], ["N", 0.1241, 0.9255, 0.6619], ["N", 0.7667, 0.3196, 0.91], ["Si", 0.3692, 0.3792, 0.6949], ["O", 0.8731, 0.1876, 0.9631], ["Si", 0.2861, 0.1855, 0.8449], ["O", 0.5327, 0.9295, 0.6776], ["O", 0.0313, 0.8899, 0.779], ["O", 0.9716, 0.0021, 0.623], ["O", 0.7881, 0.5996, 0.6211], ["B", 0.8663, 0.5029, 0.717], ["O", 0.0451, 0.316, 0.7461], ["O", 0.7164, 0.5232, 0.9195], ["B", 0.3818, 0.2616, 0.8987], ["O", 0.4973, 0.2793, 0.9121], ["B", 0.0185, 0.1712, 0.8392], ["O", 0.1778, 0.4438, 0.9688], ["O", 0.5307, 0.7052, 0.6657], ["O", 0.7975, 0.2352, 0.8685], ["B", 0.167, 0.4828, 0.6257], ["B", 0.1578, 0.5017, 0.8951], ["B", 0.8011, 0.1427, 0.6445], ["O", 0.2583, 0.0608, 0.7185], ["Si", 0.1899, 0.1084, 0.9373], ["N", 0.2575, 0.2858, 0.7214], ["O", 0.5176, 0.786, 0.9269], ["Si", 0.7275, 0.9878, 0.8256], ["Si", 0.3957, 0.4054, 0.7968], ["O", 0.8654, 0.724, 0.8729], ["B", 0.4758, 0.8455, 0.8476], ["O", 0.5942, 0.9738, 0.8429], ["Si", 0.6492, 0.5106, 0.6386], ["O", 0.237, 0.6356, 0.8856], ["O", 0.8895, 0.9411, 0.7491], ["O", 0.515, 0.4305, 0.773], ["B", 0.1582, 0.8911, 0.7814], ["O", 0.6831, 0.8274, 0.8177], ["O", 0.707, 0.1669, 0.6576], ["O", 0.6364, 0.6204, 0.857], ["O", 0.3214, 0.4667, 0.6742], ["O", 0.2051, 0.8293, 0.7118], ["Si", 0.4168, 0.5706, 0.6485], ["O", 0.7346, 0.4877, 0.7167], ["O", 0.2926, 0.0427, 0.8452], ["Si", 0.5471, 0.8062, 0.6913], ["Si", 0.6535, 0.3566, 0.9261], ["B", 0.7586, 0.6147, 0.9412], ["O", 0.6752, 0.6713, 0.9469], ["O", 0.1263, 0.0995, 0.7527], ["O", 0.7196, 0.8561, 0.6221], ["O", 0.3066, 0.1406, 0.6235], ["O", 0.3099, 0.6048, 0.629], ["Si", 0.4939, 0.9208, 0.9295], ["B", 0.232, 0.9344, 0.7298], ["O", 0.8088, 0.5582, 0.7737], ["B", 0.0586, 0.9651, 0.6776], ["O", 0.4268, 0.737, 0.7142], ["Si", 0.8465, 0.017, 0.6926], ["O", 0.0952, 0.7748, 0.8559], ["O", 0.7732, 0.9266, 0.9457], ["O", 0.7059, 0.6289, 0.8042], ["O", 0.4526, 0.5503, 0.8137], ["B", 0.1085, 0.4746, 0.9497], ["O", 0.2028, 0.8653, 0.8051], ["O", 0.3592, 0.2742, 0.8165], ["O", 0.4858, 0.7277, 0.8519], ["O", 0.9844, 0.9981, 0.6933], ["O", 0.1222, 0.1417, 0.8456], ["O", 0.6034, 0.0321, 0.9069], ["Si", 0.9354, 0.6457, 0.8561], ["O", 0.2576, 0.2212, 0.9123], ["O", 0.6413, 0.3291, 0.9593], ["O", 0.6497, 0.9162, 0.76], ["O", 0.7119, 0.7768, 0.8967], ["O", 0.256, 0.3631, 0.7785], ["N", 0.8729, 0.641, 0.9591], ["O", 0.0539, 0.3053, 0.8315], ["B", 0.1145, 0.4181, 0.8489], ["O", 0.7687, 0.162, 0.7517], ["B", 0.8418, 0.9537, 0.6318], ["O", 0.689, 0.5343, 0.671], ["O", 0.391, 0.2815, 0.6724], ["Si", 0.6637, 0.7865, 0.9279], ["O", 0.0637, 0.5109, 0.6215], ["O", 0.8618, 0.1887, 0.6205], ["O", 0.4888, 0.6615, 0.9783], ["N", 0.3347, 0.812, 0.8479], ["N", 0.7094, 0.8732, 0.7069], ["O", 0.8785, 0.388, 0.7204], ["O", 0.1129, 0.3919, 0.8769], ["B", 0.3017, 0.6246, 0.7209], ["Si", 0.2327, 0.8792, 0.8388], ["Si", 0.5483, 0.0317, 0.6528], ["O", 0.0134, 0.519, 0.9607], ["O", 0.2346, 0.8576, 0.6197], ["Si", 0.1911, 0.8399, 0.9325], ["O", 0.8764, 0.1333, 0.9101], ["O", 0.5438, 0.9773, 0.6217], ["O", 0.5242, 0.4823, 0.7073], ["O", 0.9074, 0.6223, 0.8217], ["Si", 0.4383, 0.2238, 0.647], ["N", 0.421, 0.0698, 0.6569], ["O", 0.1496, 0.9568, 0.9246], ["B", 0.6504, 0.5027, 0.6984], ["O", 0.1663, 0.3609, 0.6222], ["O", 0.306, 0.5302, 0.7378], ["O", 0.2956, 0.1509, 0.9627], ["O", 0.883, 0.0624, 0.8387], ["Si", 0.6655, 0.5708, 0.7717], ["O", 0.1742, 0.6019, 0.7118], ["O", 0.8269, 0.0326, 0.6575], ["B", 0.8191, 0.6053, 0.8019], ["B", 0.0146, 0.9738, 0.7607], ["B", 0.7195, 0.0522, 0.7702], ["Si", 0.8956, 0.2611, 0.7317], ["Si", 0.7537, 0.1657, 0.8998], ["O", 0.9776, 0.6351, 0.713], ["O", 0.1827, 0.5536, 0.8389], ["O", 0.2354, 0.9137, 0.7575], ["Si", 0.2581, 0.9745, 0.6416], ["O", 0.7405, 0.0778, 0.7974], ["O", 0.5873, 0.336, 0.6323], ["O", 0.6668, 0.6843, 0.75], ["O", 0.3816, 0.2804, 0.8703], ["N", 0.5072, 0.5211, 0.6271], ["Si", 0.21, 0.3688, 0.7471], ["N", 0.8993, 0.4953, 0.8693], ["O", 0.3386, 0.8777, 0.9185], ["O", 0.5236, 0.9821, 0.9607], ["B", 0.736, 0.7037, 0.8763], ["Si", 0.5747, 0.6764, 0.8329], ["B", 0.2164, 0.1462, 0.7305], ["O", 0.0428, 0.0973, 0.9485], ["Si", 0.8933, 0.0897, 0.9413], ["B", 0.1193, 0.6879, 0.7124], ["O", 0.8887, 0.1673, 0.7043]]}, "definitions": "The barrier for holes is the channel's valence edge less the insulator's, and that for electrons is the insulator's conduction edge less the channel's. By our own rule, the glass's valence edge passes over one filled level for every 20 anions, which in oxides usually puts it 0.2 to 0.7 eV under the highest, and with nitrogen can put it further. Its conduction edge passes over up to as many empty levels that are spread over fewer than ten atoms.", "notes_on_the_results": {"known_limit": "Against 12 measured cases on GaN and SiC, ten of this method's conduction edges were within about 0.8 eV, as often high as low. MgO's was about 3 eV too low, and that of an oxide of Al and Ti 1.5 eV too high. So a change in the barrier for electrons between insulators was no better than predicting none. ", "why_null": "Most of this design's stacks have no gap, so charge can cross their interfaces and pin the line-up. The mean barriers are left null, as are those of each stack with no gap."}, "run_times": ["r²SCAN and HSE06 on the channel's crystal (4 atoms): 11 s on 16 vCPUs (Intel Xeon).", "melt, quench and vibrations of the glass with PET-MAD, 6 runs (128 atoms): 2,780 to 3,045 s each on 4 vCPUs (AMD EPYC).", "r²SCAN relaxation of the glass in the DFT code, 6 runs (128 atoms): 94 to 428 s each on 16 vCPUs (AMD EPYC, Intel Xeon).", "levels of the glass in the DFT code, once with HSE06 and twice with dielectric-dependent PBE0, 6 runs (128 atoms): 265 to 539 s each on 16 vCPUs (AMD EPYC, Intel Xeon).", "melt and quench of the insulator on the channel with PET-MAD, 10 runs (310 atoms): 1,288 to 3,826 s each on 16 vCPUs (AMD EPYC).", "r²SCAN relaxation of the stack in the DFT code, 10 runs (400 atoms): 438 to 1,056 s each on 16 vCPUs (AMD EPYC, Intel Xeon)."]}